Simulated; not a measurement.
{"formula": "K2AgU2Se6", "space_group": "C2/m", "property": "magnetic ordering temperature, exchange couplings and magnons", "method": {"name": "r²SCAN linear response, with a classical Monte Carlo", "program": "The DFT code and UppASD 6.0.2", "known_error": "Our tests had too few crystals with such spins to give its error."}, "notes": ["These values belong to the calculated collinear order, which may well not be the real one, and another order would have others.", "The spins are turned slightly, with all the electrons free to relax, and the energy is mapped on E = −Σ J e·e over pairs of unit vectors, so a positive J favours parallel spins.", "The response is on a k-mesh of 60 points, with 232 empty bands and a smearing of 0.05 eV.", "The Curie–Weiss temperature is much rougher than an ordering temperature, and can have the wrong sign where couplings compete.", "With the same couplings, quantum spins S would have mean-field and Curie–Weiss temperatures (S + 1)/S times as large as these classical ones.", "The remaining notes are on the crystal's structure and ground state.", "A partly filled 5f shell has several states in r²SCAN, and a calculation can end in one that is up to 0.1 eV per atom above the lowest, with another gap and another ranking of the magnetic orders.", "The ground state's moments on uranium are the spins alone, without the orbital moments that spin–orbit coupling brings. The real moments on uranium, and their order, may be quite different, or they may vanish.", "r²SCAN puts the filled 5f levels of uranium too high and the empty ones too low, so the real gap may be much wider than r²SCAN's.", "The ground state's two gaps alone don't show whether spin–orbit coupling has inverted the bands.", "With spin–orbit coupling a gap in r²SCAN+rVV10 is usually too narrow, unless the bands are inverted, so it needn't be nearer the real one than the gap without.", "r²SCAN+rVV10 can choose the wrong magnetic order, or give one to a crystal that really has none."], "caution": "Some of these results are doubtful; see the notes after them.", "structure": {"cell": {"a": 7.062, "b": 12.396, "c": 7.958, "beta": 105.92}, "sites": [["K", "4g", 0, 0.1569, 0], ["Ag", "2c", 0, 0, 0.5], ["U", "4h", 0, 0.335, 0.5], ["Se", "4i", 0.286, 0, 0.2961], ["Se", "8j", 0.24, 0.1759, 0.7054]], "relaxed_in": "r²SCAN+rVV10", "starting_structure": "a calculated one from the Alexandria database"}, "values": {"curie_temperature_K": null}, "ground_state": {"method": "r²SCAN+rVV10", "program": "dft", "energy_above_hull_meV_per_atom": 50, "magnetic_order": "ferromagnetic", "kind_of_order_is_decided_in_this_method": false}, "notes_on_the_results": {"notes": ["Because of the f moments of U, none of the figures below is given as a value.", "In this calculation it is an insulator, with a gap of 0.24 eV. That is judged on a k-mesh, between whose points so narrow a gap may close. Its spins are U 1.50 μB, with what they induce around them. Spin–orbit coupling is left out, and the functional describes the f moments of U badly, so what follows may be far from the truth.", "The chief couplings in meV, each with the first atom's number of such neighbours: U–U +52.1 (1 at 4.09 Å), +5.1 (1 at 4.11 Å), +3.2 (1 at 4.11 Å), −0.7 (4 at 7.13 Å), −0.03 (2 at 9.78 Å).", "All of one atom's couplings add up to: U +58.0 meV. The model fades them out between 7 and 14 Å, and each sum is of the faded ones, though the chief couplings are given whole.", "Cooled in UppASD, the model ends in another collinear order, 0.09 meV per spin below this order. That gain is 0.3% of the cooled state's energy. In that state the U–U pairs at 9.78 Å that are parallel in this order have a mean cosine of −1.00, and the U–U pairs at 9.94 Å that are parallel in this order have a mean cosine of −1.00.", "In a classical Monte Carlo (UppASD) the cooled state orders at 24 K, against 225 K in mean field. That state isn't the collinear order that was calculated. In one direction its order has next to no stiffness, since its layers or chains are hardly coupled or since couplings cancel, and a lone layer or chain of such spins never quite orders. So the Monte Carlo's figure is only an estimate: the temperature at which the order spreads across the finite sample that was simulated, or across one of its layers. Whether and where the real crystal orders would depend on its anisotropy and on quantum fluctuations, which are left out. The Curie–Weiss temperature is +224 K for these classical spins.", "The remaining notes are on the crystal's structure and ground state.", "The magnetic order is undecided, since an order that lay near or below parallel spins in rougher runs has no final run on this structure."]}, "run_times": {"this_property": ["r²SCAN single point (22 atoms, 24 k-points, spin-polarised, light settings): 58 s on 16 vCPUs (Intel Xeon).", "r²SCAN single point with exchange couplings (22 atoms, 60 k-points, spin-polarised): 28 min on 32 vCPUs (Intel Xeon).", "UppASD, classical Heisenberg Monte Carlo temperature scan with the model's ground state (4 spins and 120 couplings per cell, supercells of some thousands of spins): 33 s on 16 vCPUs (AMD EPYC).", "Together these used 16 vCPU-hours."]}}